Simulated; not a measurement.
{"formula": "Ag7PS6", "space_group": "P2_13", "property": "elastic stiffness", "method": {"name": "r²SCAN, from the stresses under strains of about 1% with the atoms relaxed, at 0 K", "program": "dft", "known_error": "In our tests of r²SCAN on semiconductors and insulators without moments, the bulk modulus was typically 6% from the measured one (167 crystals), and the shear modulus 4%, mostly too high (57)."}, "notes": ["The constants are the independent ones, in Voigt's notation.", "The first three moduli are a polycrystal's, as Hill's means of Reuss's and Voigt's bounds, and they give the sound speeds and the Debye temperature. The hydrostatic bulk modulus is a single crystal's, in the limit of zero pressure. The minimum conductivity is Cahill's estimate of what vibrations alone would carry in the same solid fully disordered, at high temperature, and isn't the crystal's.", "An elastically stable crystal can still have unstable vibrations.", "The remaining notes are on the crystal's structure and ground state.", "r²SCAN puts Cu's and Ag's filled d levels too high, so such a compound's gap is typically 0.6 to 1.1 eV too narrow, and can close."], "structure": {"cell": {"a": 10.433}, "sites": [["Ag", "4a", 0.0983, 0.0983, 0.0983], ["Ag", "12b", 0.016, 0.3499, 0.3226], ["Ag", "12b", 0.0265, 0.762, 0.7608], ["P", "4a", 0.4982, 0.4982, 0.4982], ["S", "4a", 0.2317, 0.2317, 0.2317], ["S", "4a", 0.6132, 0.6132, 0.6132], ["S", "4a", 0.9655, 0.9655, 0.9655], ["S", "12b", 0.1065, 0.6219, 0.1153]], "relaxed_in": "r²SCAN", "starting_structure": "a calculated one from the Materials Project"}, "values": {"bulk_modulus_GPa": 49.1, "shear_modulus_GPa": 14.0, "young_modulus_GPa": 38.2, "poisson_ratio": 0.37, "elastically_stable": true, "elastic_constants_GPa": {"C11": 65.0, "C12": 41.1, "C44": 15.5}, "density_g_per_cm3": 5.72, "hydrostatic_bulk_modulus_GPa": 49.1, "bulk_modulus_bounds_GPa": [49.1, 49.1], "shear_modulus_bounds_GPa": [13.8, 14.1], "universal_anisotropy_index": 0.09, "bulk_over_shear_modulus": 3.52, "young_moduli_along_x_y_z_GPa": [33.2, 33.2, 33.2], "linear_compressibilities_along_x_y_z_per_TPa": [6.79, 6.79, 6.79], "longitudinal_sound_speed_km_per_s": 3.44, "transverse_sound_speed_km_per_s": 1.56, "mean_sound_speed_km_per_s": 1.76, "debye_temperature_K": 192, "minimum_lattice_thermal_conductivity_W_per_m_K": 0.49}, "measured": ["The measured hardness is 0.903 GPa, an intrinsic hardness, corrected for the effect of load, by microindentation, on a single crystal (Pogodin et al., 2024).", "A hardness depends on the load, and on the sample's defects and grain size."], "ground_state": {"method": "r²SCAN", "program": "dft", "energy_above_hull_meV_per_atom": 0, "magnetic_order": "none"}, "run_times": {"this_property": ["r²SCAN relaxation in a fixed cell for the elastic constants, 3 runs (56 atoms, 3×3×3 k-mesh): from 68 s (4 steps) to 3.9 min (5 steps) on 16 vCPUs (Intel Xeon), summing to 7.6 min."]}}